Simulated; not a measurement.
{"formula": "C16H14N3O4Re", "space_group": "P2_1", "property": "relaxed structure and formation energy", "method": {"name": "r²SCAN+rVV10", "program": "dft", "known_error": "On molecular and organic crystals with hydrogen in our tests, none with a Hubbard U, it put 14 formation energies 0.1 eV per atom below their measured enthalpies, and made volumes 5% too small, on average. Its competing phases and elements may have used any of our builds. Put on one zero, their energies agreed within 0.13 meV per atom in nine of ten, but about one magnetic run in fifty ended in another state."}, "notes": ["The values with spin–orbit coupling rest on a further run, with no atom moved. All the others leave it out.", "The hull is built from a list of measured and predicted phases of these elements, in the same method. Most of those were relaxed by a learned potential and then loosely by DFT, which in a few left the potential's cell as it was.", "In our tests the cohesive energies of 22 transition metals missed by 0.4 eV per atom on average, and a compound carries its elements' errors in proportion.", "The formation energy leaves out zero-point energy, which matters with so much hydrogen.", "The cohesive energy is relative to free atoms, and not to free molecules.", "An organic compound can lie far above the hull and still keep, since its bonds change only over high barriers.", "The groups are judged by their atoms' distances, and leave out bonds to metals.", "A label such as N1 counts that element's sites, in the structure's order.", "The formation energy is relative to N₂ molecules, H₂ molecules, hcp Re, graphite and O₂ molecules.", "Our list of phases has no other structure of this formula, so none was compared."], "caution": "Some of these results are doubtful; see the notes after them.", "structure": {"cell": {"a": 6.615, "b": 14.151, "c": 8.648, "beta": 92.2}, "sites": [["N", "2a", 0.1533, 0, 0.047], ["N", "2a", 0.2012, 0.4274, 0.0378], ["N", "2a", 0.23, 0.8503, 0.6809], ["H", "2a", 0.0669, 0.2224, 0.2825], ["H", "2a", 0.0771, 0.6273, 0.6412], ["H", "2a", 0.0896, 0.8855, 0.3835], ["H", "2a", 0.1338, 0.6749, 0.8279], ["H", "2a", 0.1609, 0.3129, 0.6967], ["H", "2a", 0.2796, 0.7022, 0.4179], ["H", "2a", 0.3898, 0.0884, -0.0033], ["H", "2a", 0.4519, 0.7926, 0.4794], ["H", "2a", 0.4094, 0.9648, 0.4509], ["H", "2a", 0.3679, 0.8026, 0.9482], ["H", "2a", 0.4365, 0.4154, 0.2022], ["H", "2a", 0.4665, 0.6778, 0.5602], ["H", "2a", 0.4879, 0.2467, 0.7948], ["H", "2a", 0.4313, 0.5682, 0.7475], ["Re", "2a", 0.0016, 0.0075, 0.8193], ["C", "2a", 0.0682, 0.9432, 0.1522], ["C", "2a", 0.0843, 0.6922, 0.709], ["C", "2a", 0.1244, 0.3999, 0.8974], ["C", "2a", 0.1057, 0.6307, 0.1462], ["C", "2a", 0.146, 0.4985, 0.3739], ["C", "2a", 0.1586, 0.9299, 0.2987], ["C", "2a", 0.2228, 0.063, 0.7182], ["C", "2a", 0.2232, 0.7629, 0.6397], ["C", "2a", 0.2252, 0.3347, 0.8079], ["C", "2a", 0.3281, 0.0437, 0.0852], ["C", "2a", 0.3391, 0.975, 0.3372], ["C", "2a", 0.3626, 0.7328, 0.5176], ["C", "2a", 0.3788, 0.3916, 0.0899], ["C", "2a", 0.4075, 0.2974, 0.8631], ["C", "2a", 0.426, 0.0328, 0.2281], ["C", "2a", 0.4867, 0.3267, 1.0061], ["O", "2a", 0.1071, 0.8697, 0.802], ["O", "2a", 0.1668, 0.7069, 0.1279], ["O", "2a", 0.2345, 0.4899, 0.4916], ["O", "2a", 0.3644, 0.096, 0.6641]], "relaxed_in": "r²SCAN+rVV10", "before_relaxation": {"source": "a measured one from the Crystallography Open Database", "space_group": "P2_1", "cell": {"a": 6.665, "b": 14.74, "c": 8.779, "beta": 91.5}, "sites": [["N", "2a", 0.1522, 0, 0.0385], ["N", "2a", 0.1929, 0.4216, 0.04], ["N", "2a", 0.2341, 0.8509, 0.6813], ["H", "2a", 0.0524, 0.2306, 0.2733], ["H", "2a", 0.0556, 0.6514, 0.6423], ["H", "2a", 0.1074, 0.8953, 0.3588], ["H", "2a", 0.1327, 0.682, 0.8045], ["H", "2a", 0.1576, 0.3205, 0.7166], ["H", "2a", 0.258, 0.6997, 0.443], ["H", "2a", 0.3784, 0.0823, 0.003], ["H", "2a", 0.3859, 0.7887, 0.4569], ["H", "2a", 0.3966, 0.9745, 0.4181], ["H", "2a", 0.4095, 0.8006, 0.9649], ["H", "2a", 0.4227, 0.4014, 0.1795], ["H", "2a", 0.4484, 0.7025, 0.5515], ["H", "2a", 0.4585, 0.2573, 0.8028], ["H", "2a", 0.464, 0.5652, 0.7611], ["Re", "2a", 0.0001, 0.002, 0.8156], ["C", "2a", 0.0721, 0.9445, 0.1444], ["C", "2a", 0.0747, 0.7023, 0.7093], ["C", "2a", 0.1154, 0.3988, 0.9025], ["C", "2a", 0.1297, 0.6158, 0.1479], ["C", "2a", 0.1502, 0.4922, 0.3715], ["C", "2a", 0.1633, 0.9338, 0.2874], ["C", "2a", 0.2043, 0.0657, 0.7071], ["C", "2a", 0.2101, 0.7683, 0.6391], ["C", "2a", 0.2126, 0.3367, 0.8112], ["C", "2a", 0.3222, 0.0442, 0.0747], ["C", "2a", 0.3356, 0.9802, 0.3221], ["C", "2a", 0.337, 0.737, 0.5112], ["C", "2a", 0.3679, 0.3848, 0.0851], ["C", "2a", 0.3918, 0.2993, 0.8622], ["C", "2a", 0.417, 0.0344, 0.2167], ["C", "2a", 0.4689, 0.3245, 0.9996], ["O", "2a", 0.1227, 0.8726, 0.8049], ["O", "2a", 0.2019, 0.6844, 0.1263], ["O", "2a", 0.2363, 0.4849, 0.4866], ["O", "2a", 0.3252, 0.1031, 0.6455]]}}, "values": {"formation_energy_eV_per_atom": -0.195, "energy_above_hull_meV_per_atom": 240, "cohesive_energy_eV_per_atom": 5.19, "band_gap_eV": 1.54, "gap_is_direct": false, "least_direct_gap_eV": 1.55, "density_g_per_cm3": 2.05, "volume_Å3_per_atom": 10.64, "magnetic_order": "none", "formation_energy_with_spin_orbit_eV_per_atom": -0.192, "band_gap_with_spin_orbit_eV": 1.53, "least_direct_gap_with_spin_orbit_eV": 1.54, "covalent_groups_of_non_metals_per_formula_unit": {"C10H8N2": 1, "C3H6NO": 1, "CO": 3}, "dimensions_of_bonding": 0, "is_polar": true, "nearest_neighbours_Å": {"H–C": 1.08, "C–O": 1.16, "N–C": 1.29, "N–O": 1.38, "Re–C": 1.9}, "neighbours": {"N1 and N2": "2 C at 1.34 to 1.36 Å (119° apart) and 1 Re at 2.18 Å", "N3": "1 C at 1.29 Å and 1 O at 1.38 Å (C–N–O 113°)", "H1, H2, H3, H4, H5, H6, H7, H8, H9, H10, H11, H12, H13 and H14": "1 C at 1.08 to 1.10 Å", "Re": "3 C (1 at 1.90 and 2 at 1.91 Å), 1 O at 2.08 Å and 2 N at 2.18 Å [ReC₃ON₂ octahedron, angles 75 to 99°]", "C1, C3 and C8": "1 N at 1.29 to 1.36 Å and 2 C at 1.39 to 1.50 Å", "C2 and C12": "3 H at 1.09 to 1.10 Å and 1 C at 1.49 to 1.50 Å", "C4, C5 and C7": "1 O at 1.16 Å and 1 Re at 1.90 to 1.91 Å (O–C–Re 176 to 178°)", "C6, C9, C11, C14, C15 and C16": "1 H at 1.08 Å and 2 C at 1.38 to 1.39 Å (C–C–C 119 to 120°)", "C10 and C13": "1 H at 1.08 Å, 1 N at 1.34 Å and 1 C at 1.38 Å (N–C–C 122 to 123°)", "O1": "1 N at 1.38 Å and 1 Re at 2.08 Å (N–O–Re 117°)", "O2, O3 and O4": "1 C at 1.16 Å"}, "lowest_mixture_of_other_formulas": [{"formula": "C", "share_of_atoms": 0.388}, {"formula": "NH3·H2O", "space_group": "Pbca", "share_of_atoms": 0.276, "formation_energy_eV_per_atom": -0.675}, {"formula": "(NH4)2CO3·H2O", "space_group": "Pnma", "share_of_atoms": 0.224, "formation_energy_eV_per_atom": -0.855, "structure_is_from": "OQMD"}, {"formula": "NH4CH2O2N", "space_group": "Ibam", "share_of_atoms": 0.072, "formation_energy_eV_per_atom": -0.731, "structure_is_from": "the Materials Project"}, {"formula": "Re2C", "space_group": "P6_3/mmc", "share_of_atoms": 0.04, "formation_energy_eV_per_atom": -0.104, "structure_is_from": "the Materials Project"}], "energy_above_that_mixture_meV_per_atom": 240}, "measured": ["Measured at an unlisted temperature: a = 6.665 Å, b = 14.740 Å, c = 8.779 Å and β = 91.50° (Inorganic Chemistry, 2007; COD 4307685). The relaxed volume is 6.2% smaller. In the measured cell, the relaxed fractional coordinates put the farthest atom 0.48 Å from its measured place. One C atom's nearest O in the measured crystal lies at 1.13 Å, and in the relaxed one those two lie 1.16 Å apart. Either the calculation or the measurement may be at fault, since published coordinates are often much less sure than the cell."], "notes_on_the_results": {"notes": ["DFT reaches this structure both by itself and after a learned potential has taken the relaxation's first steps. No distortion of lower symmetry was looked for, except any that an order of spins or orbitals brings, so the crystal may be unstable against one.", "Its volume ends 6% smaller than in the measured structure from which it began. The calculation leaves out thermal and zero-point expansion.", "The strongest bonds, judged by their lengths, form separate ReC₁₆O₄N₃H₁₄ groups, and the shortest contact between those is H–H at 2.26 Å. Between atoms other than H it is C–O at 3.09 Å.", "No moments survive from a start with parallel spins.", "The band gap is indirect, from Γ to a point near k = (0.48, 0, 0.27). The least direct gap lies at the zone-boundary point k = (0.5, 0, −0.5). Here k is in the reciprocal axes of the conventional cell.", "In our tests on crystals of molecules, so narrow a gap in r²SCAN+rVV10 was typically 25 to 40% narrower than HSE06's."]}, "run_times": {"relaxation_and_ground_state": ["The learned potential PET-MAD, first guess at the structure, which DFT may not use (76 atoms): 53 s on 4 vCPUs (AMD EPYC).", "r²SCAN+rVV10 single point, 3 runs (76 atoms): from 17 s (8 k-points) to 48 s (12 k-points, spin-polarised) on 16 vCPUs (Intel Xeon), summing to 94 s.", "r²SCAN+rVV10 relaxation, 3 runs (76 atoms): from 38 s (48 k-points, 2 steps) to 1.9 min (12 k-points, 16 steps) on 16 vCPUs (Intel Xeon), summing to 3.3 min.", "r²SCAN+rVV10 single point with band energies, 2 runs (76 atoms, 12 k-points): 1.8 min (bands at 73 k-points) and 1.9 min (bands at 44 k-points) on 16 vCPUs.", "r²SCAN+rVV10+SOC single point with band energies (76 atoms, 8 k-points, bands at 15 k-points): 93 s on 16 vCPUs (Intel Xeon).", "Together these used 2.8 vCPU-hours."]}}